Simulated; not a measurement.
{"formula": "LaMnSb3", "space_group": "Pbcm", "property": "band gap", "method": {"name": "HSE06, without phonons or spin–orbit coupling", "program": "dft", "known_error": "In our tests HSE06 closed several narrow gaps, of up to 0.3 eV, and an optical one of 0.75 eV. A zero can also be false where the real crystal has a lower symmetry."}, "notes": ["The run keeps the crystal's symmetry, so it could miss a gap that needs orbitals or charges to order.", "The remaining notes are on the crystal's structure and ground state.", "r²SCAN+rVV10 can give a metal moments that are too large, or that the real one lacks, and can choose the wrong order."], "caution": "The crystal's structure or ground state is in some doubt; see the notes after the results.", "structure": {"cell": {"a": 13.378, "b": 6.277, "c": 6.193}, "sites": [["La", "4d", 0.1903, 0.0047, 0.25], ["Mn", "4c", 0.5884, 0.25, 0], ["Sb", "4c", 0.9985, 0.25, 0], ["Sb", "4d", 0.2795, 0.5083, 0.25], ["Sb", "4d", 0.4352, 0.1059, 0.25]], "relaxed_in": "r²SCAN+rVV10", "starting_structure": "a calculated one from the Open Quantum Materials Database"}, "values": {"band_gap_eV": 0.0}, "ground_state": {"method": "r²SCAN+rVV10", "program": "dft", "energy_above_hull_meV_per_atom": 11, "band_gap_eV": 0.0, "band_gap_with_spin_orbit_eV": 0.0, "magnetic_order": "ferromagnetic", "kind_of_order_is_decided_in_this_method": false}, "notes_on_the_results": {"notes": ["Neither spin has a gap at the Fermi level in HSE06.", "The remaining notes are on the crystal's structure and ground state.", "The magnetic order is undecided, since the lowest states are too close to rank with confidence."]}, "run_times": {"this_property": ["HSE06 single point with band energies (20 atoms, 36 k-points, bands at 14 k-points, spin-polarised): 1.8 min on 32 vCPUs (AMD EPYC).", "HSE06 single point (20 atoms, 36 k-points, spin-polarised): 66 s on 32 vCPUs (AMD EPYC).", "Together these used 94 vCPU-minutes."]}}